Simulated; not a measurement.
{"formula": "La8Ru2In", "space_group": "C2/m", "property": "orbital make-up of the electronic states", "method": {"name": "r²SCAN, with Löwdin's projections of the states", "program": "our DFT code", "known_error": "In our tests on 61 crystals, our DFT code and VASP agreed within 0.05 eV on a centre and 1 point on a share nine times in ten, but another choice of orbitals often changes a share by 10 to 60% of itself, and typically moves a centre by 0.1 eV, or by 0.3 for an early metal's d and 0.7 for a metal's p."}, "notes": ["Our DFT code projects the states on free atoms' orbitals, made orthogonal by Löwdin's method, and our own script averages over energy, so counts and shares are approximate."], "caution": "The crystal's structure or ground state is in some doubt; see the notes after the results.", "values": {"filled_shells": null, "shares_at_the_fermi_level_percent": null}, "structure": {"cell": {"a": 8.923, "b": 14.337, "c": 5.588, "beta": 102.29}, "sites": [["La", "4g", 0, 0.2512, 0], ["La", "4i", 0.4016, 0, 0.2086], ["La", "8j", 0.2021, 0.1267, 0.5496], ["Ru", "4h", 0, 0.2853, 0.5], ["In", "2a", 0, 0, 0]], "relaxed_in": "r²SCAN", "starting_structure": "a calculated one from the Alexandria database"}, "ground_state": {"method": "r²SCAN", "program": "our DFT code", "energy_above_hull_meV_per_atom": 103, "magnetic_order": "antiferromagnetic", "kind_of_order_is_decided_in_this_method": false}, "notes_on_the_results": {"notes": ["A run for this analysis departs from the ground state's: a moment differs by 0.19 μB. So one of the two isn't converged, or they are in different states. For that reason its figures, which follow, don't count as the crystal's values. Filled states per atom, of the shells that this analysis covers, with their centre, and in brackets their mean energies around the 10% and the 90% mark: La 5d, 2.2 electrons at −1.39 eV (−2.91 to −0.23); La 4f, 0.2 electrons at −1.28 eV (−2.49 to −0.17); Ru 4d, 7.4 electrons at −2.12 eV (−2.70 to −1.20); In 5s, 1.3 electrons at −5.21 eV (−5.33 to −4.28); In 5p, 2.2 electrons at −1.17 eV (−2.12 to −0.36). Energies are from the Fermi level, and states are counted down to −12 eV, or −17 for La 5d, In 5s and In 5p. A shell may have gaps between its marks, and a little weight in a distant band can pull either one far out. The d shell of La is wide enough to take in part of its neighbours' states, so its count can be too high. The f shell of La is empty in the free atom, so what is counted in it is mixed in from other states, and depends much on the projection.", "A run for this analysis departs from the ground state's: a moment differs by 0.19 μB. So one of the two isn't converged, or they are in different states. For that reason its figures, which follow, don't count as the crystal's values. States at the Fermi level, per eV and per atom of each element: La 5d 0.912, La 4f 0.093, Ru 4d 0.362, In 5s 0.035 and In 5p 0.541. So the states there are 68% La 5d, 7% La 4f, 7% Ru 4d, 5% In 5p and 13% in other orbitals. The d shell of La is wide enough to take in part of its neighbours' states, so its share can be too high. The f shell of La is empty in the free atom, so its share depends much on the projection. All the states, of both spins, per eV and atom: 0.972 at the Fermi level. Below it they average 1.033 over 0.3 eV and 1.024 over 1.5 eV, and above it 1.140 and 1.298. Within 1.5 eV of the Fermi level, and averaged over about 0.1 eV, that density is highest (1.82) at the upper end of that range. It is lowest (0.81) at −0.95 eV.", "The remaining notes are on the crystal's structure and ground state.", "The magnetic order is undecided, since the lowest states are too close to rank with confidence. DFT often gives a metal weak moments that the real one lacks, so this one's may not be real."]}, "run_times": {"this_property": ["Our DFT code, r²SCAN single point with density of states, 2 runs (22 atoms, 100 k-points, 560-point k-mesh for the density of states, spin-polarised): 17 to 23 min each on 16 vCPUs (AMD EPYC).", "Our DFT code, r²SCAN single point with density of states, 2 runs (22 atoms, 336 k-points, 560-point k-mesh for the density of states, spin-polarised): 17 to 29 min each on 32 vCPUs (AMD EPYC).", "Together these used 35 vCPU-hours."]}}